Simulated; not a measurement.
{"formula": "Ba", "space_group": "Fddd", "property": "electric field gradients and quadrupole couplings", "method": {"name": "r²SCAN", "program": "dft", "known_error": "In our tests on 74 crystals, 83 quadrupole couplings of various elements lay typically 10% from the measured ones, and within 25% four times in five, though small ones can be far off."}, "notes": ["The gradients are for atoms at rest. Vzz is the tensor's principal value of largest size. A coupling is the size of eQVzz/h, for the isotope's tabulated quadrupole moment Q (Stone, IAEA, INDC(NDS)-0833, 2021)."], "caution": "Some of these results are doubtful; see the notes after them.", "values": {"sites": {"Ba": {"Vzz_1e21_V_per_m2": -0.42, "asymmetry": 0.91, "Vzz_axis": "along c", "isotope": "137Ba", "quadrupole_coupling_size_MHz": 2.41, "highest_NQR_line_MHz": 1.36}}}, "structure": {"origin_choice": 2, "cell": {"a": 4.316, "b": 8.152, "c": 14.95}, "sites": [["Ba", "8a", 0.125, 0.125, 0.125]], "relaxed_in": "r²SCAN", "starting_structure": "a calculated one from the Alexandria database"}, "ground_state": {"method": "r²SCAN", "program": "dft", "energy_above_hull_meV_per_atom": 42, "magnetic_order": "none"}, "notes_on_the_results": {"notes": ["Where the asymmetry is near 1, Vzz's sign and axis say little.", "The remaining notes are on the crystal's structure and ground state.", "Another structure of this formula, one from the Materials Project in space group Im-3m, lies 42 meV per atom below the crystal."]}, "run_times": {"this_property": ["r²SCAN single point with electric field gradients (2 atoms, 8,640 k-points): 16 s on 16 vCPUs (AMD EPYC).", "r²SCAN single point with electric field gradients (2 atoms, 3,600 k-points): 12 s on 4 vCPUs (AMD EPYC).", "Together these used 5.1 vCPU-minutes."]}}